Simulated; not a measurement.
{"conductor": "RuAl (CsCl type)", "grain_boundary": "asymmetric 52.2° boundary (3 -4 0)/(2 -11 10) (Σ75)", "guest": "Ru in place of Al", "series": ["Ru in place of Al at the asymmetric 52.2° boundary (3 -4 0)/(2 -11 10) (Σ75) of RuAl (CsCl type)", "1.5 guests per nm² at the asymmetric 52.2° boundary (3 -4 0)/(2 -11 10) (Σ75) of RuAl (CsCl type)"], "method_of_the_energies": "Plane-wave PAW DFT in our DFT code, at 0 K, without vibrations or spin–orbit coupling. The periodic cell has 310 atoms, and two boundaries about 16 Å apart, which an inversion makes alike. r²SCAN relaxed its atoms (to 0.015 eV/Å, on a coarser mesh, and without the program's test for saddles) and its third vector. The energies are single points on a mesh of 16 k-points in the whole zone, in a single layer along the normal, with a Gaussian smearing of 0.15 eV extrapolated to none, and with the search for lower electronic states on. Those in PBEsol and RPBE are on r²SCAN's structures, scaled evenly to each method's own bulk volume. The plane waves fade out smoothly around 450 eV in r²SCAN, 450 eV in PBEsol and 450 eV in RPBE. The segregation energy is the mean cost of moving a guest to the boundary from the perfect crystal, so a negative one favours the boundary. In the perfect crystal the guest is the same antisite, which needn't be the way in which the crystal takes up that excess. That cell is fixed, and has 144 sites and 70 k-points. Any of the host's formula units that are gained or lost count at the bulk's energy. The clean boundary has the same cutoffs and k-points.", "method_of_the_resistance": "Landauer transmission at zero bias between two semi-infinite perfect crystals, from plane-wave PAW DFT in our DFT code, in r²SCAN, PBEsol and LAK (the meta-GGA of Lebeda, Aschebrock and Kümmel), all on one structure. The junction's potential comes from a slab of 458 atoms, with about 15 Å or more of each crystal, k-points that span 38 Å or more, a Gaussian smearing of 0.1 eV and no search for lower electronic states. Each crystal's potential comes from a bulk run of its own. The plane waves fade out smoothly around 450 eV in r²SCAN, 360 eV in PBEsol and 570 eV in LAK. The conductance per area, G, is averaged over the electrons' energies at 300 K, with the atoms at rest, and is summed over 50 inequivalent k-points in r²SCAN, on a fixed mesh of 12×8. With G₁ and G₂ the perfect crystals' ballistic conductances, the specific resistance is 1/G − (1/G₁ + 1/G₂)/2, a formula that takes the arriving electrons' directions to be randomised. 1 fΩ m² is 10⁻¹⁵ Ω m². The junction is one boundary of the periodic cell, cut midway to the next on each side, and not relaxed again. The program's second, refined self-consistent run was left out.", "structure_found_by": "The clean boundary is the lowest that r²SCAN relaxed after a search on learned potentials. Each of its repeats was given 2 guests. 4 independent searches, and one more from their best, made 10,078 trials on the learned NEP89 and PET-MAD-XS, many with annealing, that varied the guests' places and the host's atoms. The learned PET-MAD ranked the best, and another learned potential annealed the lowest again. r²SCAN relaxed 12 candidates, and this is the lowest that ended soundly, as the relaxation's mesh ranked them. No larger repeat was tried, and the search kept the boundary to a layer about 10 Å thick. The host could rebuild, so the added resistance includes any change of the host's own form, and the segregation energy any gain that the clean boundary's search had missed. A guest here is one more Ru atom and one Al atom fewer, on no fixed site.", "tests": "For three lone O and C atoms at such boundaries in Ru and Cu, finer meshes at the boundary changed the segregation energy by at most 0.025 eV (2.5%). A finer sum over k-points, with 15 Å of each crystal in place of 11, changed the added resistance by at most 3% of itself. Thicker grains weren't tested with a guest. Without one, grains about 1.7 times as thick changed the resistance by 7% in MoSi2, by 4% in Cu and by under 2% in seven other conductors. On 15 ordered grain boundaries in 11 conductors, 25 Å of each crystal in the slab changed the resistance by at most 0.5%. As a second code, SIESTA with TBtrans repeated 21 of our smaller general boundaries and faults in PBEsol, on the same structures and by the same formula. Of those, 9 had guests, and all were drawn at random. Our DFT code's whole resistance differed from SIESTA's by a median 0.9%, and by at most 19%.", "lab_check": "We found no usable measurement of what a known amount of an impurity adds to a boundary's resistance. On elemental metals' clean boundaries this method missed its lab check, as in earlier studies, since real polycrystals resisted up to several times as much. These energies haven't been compared with measurements.", "geometry": {"chosen": "At random, from the boundaries with unlike planes on the two sides that fit a small periodic cell, are turned by over 15° and lie over 10° from a symmetric one, leaving out those near Σ3 to Σ11. It stands for a general boundary, but isn't a draw from a real film's.", "lower grain": {"plane": "(3 -4 0)", "along_x": "[0 0 -1]"}, "upper grain": {"plane": "(2 -11 10)", "along_x": "[-1 -2 -2]"}, "disorientation_deg": 52.2, "that_smallest_equivalent_rotation's_axis_from_the_boundary's_normal_deg": 90, "sigma": 75, "largest_strain_of_either_grain_in_the_plane_percent": 0.0, "r²SCAN_lattice_constants_A": [2.983, 2.983, 2.983]}, "doubts": ["The added resistance includes any change of the host's own form, which wasn't told apart from the guests' effect.", "Some of these results are doubtful; see the notes after them."], "guests_per_nm2": 1.5, "Ru_atoms_beyond_the_formula's_per_nm2": 3.0, "segregation_energy_eV": {"r²SCAN": -0.47, "PBEsol": -0.79, "RPBE": -0.63}, "resistance": {"r²SCAN": {"specific_resistance_fOhm_m2": 1.37, "conductance_per_fOhm_m2": 0.4756, "perfect_crystal's_ballistic_conductance_per_fOhm_m2": {"lower grain": 1.36, "upper grain": 1.36}, "percent_of_channels_reflected": {"lower grain": 65.0, "upper grain": 65.1}, "percent_that_must_reflect_for_want_of_a_channel_at_the_same_wavevector_of_this_cell": {"lower grain": 4.0, "upper grain": 4.0}, "change_in_the_resistance_on_every_other_k_point_percent": -0.5}, "PBEsol": {"specific_resistance_fOhm_m2": 1.3, "conductance_per_fOhm_m2": 0.4918, "perfect_crystal's_ballistic_conductance_per_fOhm_m2": {"lower grain": 1.36, "upper grain": 1.37}, "percent_of_channels_reflected": {"lower grain": 63.9, "upper grain": 64.0}, "percent_that_must_reflect_for_want_of_a_channel_at_the_same_wavevector_of_this_cell": {"lower grain": 4.0, "upper grain": 4.0}, "change_in_the_resistance_on_every_other_k_point_percent": -0.2}, "LAK": {"specific_resistance_fOhm_m2": 1.44, "conductance_per_fOhm_m2": 0.4583, "perfect_crystal's_ballistic_conductance_per_fOhm_m2": {"lower grain": 1.35, "upper grain": 1.36}, "percent_of_channels_reflected": {"lower grain": 66.1, "upper grain": 66.3}, "percent_that_must_reflect_for_want_of_a_channel_at_the_same_wavevector_of_this_cell": {"lower grain": 4.0, "upper grain": 4.0}, "change_in_the_resistance_on_every_other_k_point_percent": 0.2}}, "its_range_across_methods_as_percent_of_their_mean": 10.5, "resistivity_that_one_such_boundary_across_a_line_every_10_nm_would_add_uOhm_cm": {"r²SCAN": 13.7, "PBEsol": 13.0, "LAK": 14.4}, "the_clean_boundary": {"r²SCAN_energy_J_m2": 1.7, "specific_resistance_fOhm_m2": {"r²SCAN": 1.34, "PBEsol": 1.28, "LAK": 1.41}}, "added_resistance": {"fOhm_m2": {"r²SCAN": 0.027, "PBEsol": 0.021, "LAK": 0.032}, "as_percent_of_the_clean": {"r²SCAN": 2.0, "PBEsol": 1.7, "LAK": 2.2}, "agreement": "Every method has the resistance rise.", "fOhm_m2_on_every_other_k_point": {"r²SCAN": 0.03, "PBEsol": 0.025, "LAK": 0.034}}, "the_boundary": {"about": "In r²SCAN, against the perfect crystal with as many atoms, so that the excess volume and the changes in pairs include the change of composition. An atom is disturbed if its dozen or so nearest neighbours lie, as a root mean square, over 0.26 Å from their places on either side, where one of the wrong element counts as missing. A guest's neighbours reach to 1.25 times its shortest bond to another element, allowing for the atoms' sizes.", "the_guest_in_the_bulk": {"sort": "in an atom's place", "neighbours_A": [["Ru", 2.59], ["Ru", 2.59], ["Ru", 2.59], ["Ru", 2.59], ["Ru", 2.59], ["Ru", 2.59], ["Ru", 2.6], ["Ru", 2.6], ["Al", 2.98], ["Al", 2.98], ["Al", 2.98], ["Al", 2.99], ["Al", 2.99], ["Al", 2.99]], "Voronoi_volume_A3": 13.4}, "with_the_guests": {"repeat's_area_A2": 133.5, "excess_volume_A3_per_A2": 0.31, "disturbed_atoms_per_nm2": 42.0, "thickness_of_their_layer_A": 6.2, "change_in_pairs_within_2.78_A_per_nm2": {"Al–Al": 6.7, "Al–Ru": -37.5, "Ru–Ru": 21.0}, "shortest_distances_A": {"Al–Al": {"here": 2.47, "in_the_bulk": 2.98}, "Al–Ru": {"here": 2.33, "in_the_bulk": 2.58}, "Ru–Ru": {"here": 2.33, "in_the_bulk": 2.98}}, "roomiest_hole's_distance_to_its_atoms_A": {"here": 2.14, "in_the_bulk": 1.67}}, "clean": {"repeat's_area_A2": 133.5, "excess_volume_A3_per_A2": 0.36, "disturbed_atoms_per_nm2": 35.2, "thickness_of_their_layer_A": 5.2, "change_in_pairs_within_2.78_A_per_nm2": {"Al–Al": 6.7, "Al–Ru": -33.0, "Ru–Ru": 10.5}, "shortest_distances_A": {"Al–Al": {"here": 2.46, "in_the_bulk": 2.98}, "Al–Ru": {"here": 2.38, "in_the_bulk": 2.58}, "Ru–Ru": {"here": 2.37, "in_the_bulk": 2.98}}, "roomiest_hole's_distance_to_its_atoms_A": {"here": 2.21, "in_the_bulk": 1.67}}}, "structure": {"repeat_in_the_plane_A": [[8.9491, 0.0, 0.0], [-2.983, 14.9152, 0.0]], "lower_crystal": {"fills_the_heights_below_A": -0.149, "vectors_A": [[-2.983, 0.0, 0.0], [0.0, -14.9152, 0.0], [0.0, -4.1763, 0.5966]], "atoms_A": [["Ru", 1.492, 7.458, 0.0], ["Al", 0.0, 9.546, -0.298]]}, "atoms_between_A": [["Ru", 4.477, 7.456, -0.006], ["Ru", -1.492, 7.458, 0.0], ["Ru", 1.49, 7.459, 0.006], ["Al", 5.969, 5.365, 0.26], ["Al", 2.979, 5.366, 0.27], ["Al", 0.001, 5.368, 0.274], ["Ru", 1.489, 3.283, 0.617], ["Ru", 7.458, 3.284, 0.617], ["Ru", 4.47, 3.287, 0.619], ["Al", 5.963, 1.198, 0.915], ["Al", 2.977, 1.197, 0.915], ["Al", -0.003, 1.197, 0.916], ["Ru", 1.487, 14.016, 1.177], ["Ru", -1.495, 14.018, 1.178], ["Ru", 4.471, 14.02, 1.181], ["Al", -0.002, 11.924, 1.451], ["Al", 5.965, 11.93, 1.456], ["Al", 2.983, 11.929, 1.467], ["Ru", 1.499, 9.845, 1.817], ["Ru", 4.485, 9.848, 1.82], ["Ru", -1.496, 9.845, 1.821], ["Al", 3.009, 7.759, 2.089], ["Al", 5.969, 7.759, 2.096], ["Al", -0.001, 7.762, 2.097], ["Ru", 4.492, 5.656, 2.35], ["Ru", 7.454, 5.66, 2.357], ["Ru", 1.496, 5.673, 2.359], ["Al", 0.0, 3.583, 2.719], ["Al", 5.969, 3.577, 2.719], ["Al", 2.963, 3.585, 2.721], ["Ru", 1.478, 1.493, 3.012], ["Ru", 7.442, 1.493, 3.014], ["Ru", 4.459, 1.501, 3.015], ["Al", 2.954, 14.315, 3.247], ["Al", -0.009, 14.318, 3.254], ["Al", 5.959, 14.317, 3.261], ["Ru", -1.496, 12.206, 3.537], ["Ru", 4.486, 12.212, 3.542], ["Ru", 1.467, 12.204, 3.542], ["Al", -0.003, 10.143, 3.936], ["Al", 3.011, 10.148, 3.941], ["Al", 5.98, 10.145, 3.968], ["Ru", 1.528, 8.092, 4.162], ["Ru", -1.483, 8.074, 4.19], ["Ru", 4.502, 8.068, 4.201], ["Al", 3.028, 5.96, 4.38], ["Al", -0.013, 5.966, 4.389], ["Al", 5.997, 5.955, 4.427], ["Ru", 4.458, 3.882, 4.803], ["Ru", 7.46, 3.87, 4.827], ["Ru", 1.467, 3.89, 4.843], ["Al", 2.959, 1.838, 5.124], ["Al", -0.043, 1.806, 5.128], ["Al", 5.926, 1.833, 5.131], ["Ru", 4.425, 14.626, 5.336], ["Ru", -1.507, 14.635, 5.34], ["Ru", 1.453, 14.638, 5.375], ["Al", 2.95, 12.512, 5.458], ["Al", -0.068, 12.529, 5.547], ["Al", 6.018, 12.501, 5.559], ["Ru", 4.448, 10.446, 6.152], ["Ru", -1.4, 10.468, 6.16], ["Al", 0.078, 8.353, 6.189], ["Ru", 1.519, 10.479, 6.211], ["Al", 3.016, 8.357, 6.275], ["Al", 6.011, 8.411, 6.289], ["Ru", 1.544, 6.232, 6.407], ["Ru", 4.533, 6.243, 6.498], ["Ru", 7.528, 6.266, 6.532], ["Al", 5.95, 4.191, 6.844], ["Al", 2.96, 4.165, 6.911], ["Al", -0.026, 4.181, 6.985], ["Al", 8.868, 0.011, 7.28], ["Ru", 1.367, 2.12, 7.282], ["Al", 5.928, 0.124, 7.351], ["Al", 2.908, 0.168, 7.356], ["Ru", 4.402, 2.21, 7.381], ["Ru", 7.396, 2.168, 7.414], ["Ru", 4.359, 12.782, 7.47], ["Ru", 1.469, 12.863, 7.52], ["Ru", -1.47, 12.851, 7.777], ["Al", 6.028, 10.683, 8.248], ["Al", 3.049, 6.459, 8.347], ["Al", 0.188, 6.577, 8.348], ["Al", 6.083, 6.66, 8.379], ["Ru", -1.232, 8.679, 8.395], ["Ru", 1.548, 8.645, 8.428], ["Ru", 2.891, 10.898, 8.45], ["Ru", 4.506, 8.608, 8.458], ["Ru", 0.285, 10.894, 8.533], ["Al", 5.555, 13.085, 9.463], ["Ru", 1.06, 0.202, 9.471], ["Ru", 2.864, 13.547, 9.475], ["Ru", 0.199, 13.747, 9.477], ["Al", 2.446, 2.361, 9.556], ["Ru", -0.128, 2.862, 9.56], ["Ru", 4.807, 1.173, 9.606], ["Ru", 3.941, 4.379, 9.63], ["Al", 7.377, 0.73, 9.652], ["Al", 6.322, 3.39, 9.753], ["Ru", 7.682, 5.602, 10.054], ["Al", 1.346, 4.928, 10.189], ["Ru", 2.688, 7.185, 10.533], ["Ru", 6.613, 8.449, 10.535], ["Al", 5.097, 6.42, 10.633], ["Al", 0.203, 7.808, 10.642], ["Ru", 1.742, 9.933, 10.722], ["Al", 4.181, 9.182, 10.871], ["Al", -0.725, 10.467, 10.955], ["Ru", 5.8, 11.148, 10.969], ["Al", 3.4, 11.877, 11.23], ["Ru", 0.914, 12.503, 11.318], ["Al", -1.62, 13.3, 11.468], ["Ru", 4.87, 14.03, 11.535], ["Ru", 2.892, 0.498, 11.541], ["Al", 2.375, 14.677, 11.694], ["Al", 0.35, 1.248, 11.72], ["Ru", 6.798, 1.892, 11.786], ["Al", 4.338, 2.589, 11.807], ["Ru", 1.874, 3.254, 11.926], ["Al", -0.64, 3.952, 12.025], ["Ru", 5.797, 4.622, 12.167], ["Al", 3.287, 5.336, 12.302], ["Ru", 0.784, 6.053, 12.4], ["Al", 7.229, 6.744, 12.461], ["Ru", 4.729, 7.477, 12.754], ["Al", 2.225, 8.197, 12.795], ["Ru", -0.257, 8.825, 12.849], ["Al", 6.257, 9.537, 12.965], ["Ru", 3.783, 10.231, 13.082], ["Ru", -1.157, 11.603, 13.22], ["Al", 1.307, 10.844, 13.239], ["Al", 5.321, 12.287, 13.357], ["Ru", 2.81, 12.98, 13.477], ["Al", 0.324, 13.721, 13.551], ["Ru", -2.147, 14.433, 13.652], ["Al", 7.28, 0.212, 13.758], ["Ru", 4.786, 0.903, 13.82], ["Al", 2.318, 1.593, 13.892], ["Ru", -0.163, 2.295, 13.97], ["Al", 6.298, 2.969, 14.095], ["Ru", 3.808, 3.66, 14.152], ["Al", 1.321, 4.361, 14.273], ["Ru", 7.77, 5.064, 14.371], ["Al", 5.286, 5.728, 14.501], ["Ru", 2.785, 6.456, 14.618], ["Al", 0.296, 7.139, 14.731], ["Ru", 6.761, 7.828, 14.832], ["Al", 4.266, 8.565, 15.018], ["Ru", 1.778, 9.214, 15.073], ["Al", -0.698, 9.919, 15.171], ["Ru", 5.782, 10.617, 15.262], ["Al", 3.293, 11.296, 15.37], ["Ru", 0.798, 12.012, 15.443], ["Al", -1.671, 12.691, 15.52], ["Ru", 4.791, 13.401, 15.624], ["Al", 2.301, 14.104, 15.721]], "upper_crystal": {"fills_the_heights_above_A": 15.771, "vectors_A": [[-8.9491, 0.0, 0.0], [2.983, -14.9152, 0.0], [3.9774, 1.3921, 0.1989]], "atoms_A": [["Ru", 7.769, -1.507, 15.622], ["Al", 5.284, -0.811, 15.721]]}}, "notes_on_the_results": {"doubts": ["Moments lower the guest's cell of the bulk by 0.44 eV in r²SCAN (with up to 1.4 μB), 0.11 eV in PBEsol (with up to 1.2 μB) and 0.19 eV in RPBE (with up to 1.3 μB). Every method finds them, so they may well be real. The energy takes that state, unrelaxed, but the structure and the resistance are those of the higher state without spin."]}, "run_times": ["search for the boundary's low forms, on the learned potentials NEP89, PET-MAD-XS and PET-MAD, 5 runs: 7,583 to 7,682 s each on 32 vCPUs (AMD EPYC, Intel Xeon).", "anneals by molecular dynamics, and relaxations with a learned potential, and not DFT, 2 runs (310 to 314 atoms): 416 to 458 s each on one shared H100.", "r²SCAN relaxation of a form of the boundary, in our DFT code, 12 runs (310 to 314 atoms): 17 to 25 s each on one H100.", "r²SCAN relaxation of the guest in the perfect crystal, in our DFT code (144 atoms): 10 s on one H200.", "r²SCAN single point of the perfect supercell, in our DFT code, 2 runs (144 atoms): 6 to 78 s each on one H200.", "r²SCAN single point of the guest in the perfect crystal, in our DFT code (144 atoms): 65 s on one H200.", "PBEsol relaxation of the bulk, in our DFT code (2 atoms): 6 s on 16 vCPUs (AMD EPYC).", "PBEsol single point of the guest in the perfect crystal, in our DFT code (144 atoms): 39 s on one H200.", "PBEsol single point of the perfect supercell, in our DFT code (144 atoms): 38 s on one H200.", "RPBE relaxation of the bulk, in our DFT code (2 atoms): 6 s on 16 vCPUs (AMD EPYC).", "RPBE single point of the guest in the perfect crystal, in our DFT code (144 atoms): 42 s on one H200.", "RPBE single point of the perfect supercell, in our DFT code (144 atoms): 51 s on one H200.", "r²SCAN single point of the bicrystal with its guests, in our DFT code (310 atoms): 193 s on one H100.", "r²SCAN single points of the grains' perfect crystals, in our DFT code (2 atoms): 13 s on one H200.", "PBEsol single point of the bicrystal with its guests, in our DFT code (310 atoms): 67 s on one H100.", "PBEsol single points of the grains' perfect crystals, in our DFT code (2 atoms): 15 s on one H200.", "RPBE single point of the bicrystal with its guests, in our DFT code (310 atoms): 65 s on one H100.", "RPBE single points of the grains' perfect crystals, in our DFT code (2 atoms): 13 s on one H200.", "r²SCAN single point of the bicrystal, in our DFT code (310 atoms): 203 s on one H100.", "PBEsol single point of the bicrystal, in our DFT code (310 atoms): 52 s on one H200.", "RPBE single point of the bicrystal, in our DFT code (310 atoms): 77 s on one H200.", "r²SCAN transmission in our DFT code, 2 runs (458 atoms): 357 to 419 s each on one H100.", "PBEsol transmission in our DFT code, 2 runs (458 atoms): 316 to 317 s each on one H100.", "LAK transmission in our DFT code (458 atoms): 944 s on one H100.", "LAK transmission in our DFT code (458 atoms): 441 s on one H200."]}